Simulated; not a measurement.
{"formula": "Cs2Cu2US4", "space_group": "C2/m", "property": "electric field gradients and quadrupole couplings", "method": {"name": "r²SCAN+rVV10", "program": "dft", "known_error": "In our tests on 74 crystals, none a known magnet or with a U, 83 quadrupole couplings lay typically 10% from the measured ones, but small ones can be far off, and in four salts with nearly degenerate d orbitals Fe's Mössbauer splittings were mostly 1.6 to 3 times too large."}, "notes": ["The gradients are for atoms at rest. Vzz is the tensor's principal value of largest size. A coupling is the size of eQVzz/h, for the isotope's tabulated quadrupole moment Q (Stone, IAEA, INDC(NDS)-0833, 2021). A site's number counts its element's sites in the structure's order.", "Spin–orbit coupling is left out, which can move the gradients at and beside U. In our tests it moved some heavy elements' by next to nothing, and Bi's in Bi₂Se₃ by over half.", "The gradients are those of the magnetic state, whose order, uneven filling of the orbitals or slight distortion can give a site a gradient or an asymmetry that the structure's symmetry forbids. Where it makes a site's atoms differ, the largest is given. An NQR line leaves out the hyperfine field of that order, which would split it.", "The remaining notes are on the crystal's structure and ground state.", "A partly filled 5f shell has several states in r²SCAN, and a calculation can end in one that is up to 0.1 eV per atom above the lowest, with another gap and another ranking of the magnetic orders.", "The ground state's moments on uranium are the spins alone, without the orbital moments that spin–orbit coupling brings. The real moments on uranium, and their order, may be quite different, or they may vanish.", "r²SCAN puts the filled 5f levels of uranium too high and the empty ones too low, so the real gap may be much wider than r²SCAN's.", "With spin–orbit coupling a gap in r²SCAN+rVV10 is usually too narrow, so it needn't be nearer the real one than the gap without.", "r²SCAN+rVV10 can choose the wrong magnetic order, or give one to a crystal that really has none."], "caution": "The crystal's structure or ground state is in some doubt; see the notes after the results.", "values": {"sites": {"Cs": {"Vzz_1e21_V_per_m2": -10.7, "asymmetry": 0.02, "isotope": "133Cs", "quadrupole_coupling_size_MHz": 0.885, "highest_NQR_line_MHz": 0.19}, "Cu": {"Vzz_1e21_V_per_m2": -1.4, "asymmetry": 0.23, "Vzz_axis": "along b", "isotope": "63Cu", "quadrupole_coupling_size_MHz": 7.46, "highest_NQR_line_MHz": 3.76}, "U": {"Vzz_1e21_V_per_m2": null}, "S1": {"Vzz_1e21_V_per_m2": -4.64, "asymmetry": 0.05, "isotope": "33S", "quadrupole_coupling_size_MHz": 7.79, "highest_NQR_line_MHz": 3.9}, "S2": {"Vzz_1e21_V_per_m2": 4.59, "asymmetry": 0.12, "isotope": "33S", "quadrupole_coupling_size_MHz": 7.71, "highest_NQR_line_MHz": 3.86}}}, "structure": {"cell": {"a": 14.463, "b": 4.004, "c": 8.055, "beta": 108.22}, "sites": [["Cs", "4i", 0.1404, 0, 0.5599], ["Cu", "4i", 0.3214, 0, 0.0186], ["U", "2a", 0, 0, 0], ["S", "4i", 0.1946, 0, 0.1484], ["S", "4i", 0.4767, 0, 0.2178]], "relaxed_in": "r²SCAN+rVV10", "starting_structure": "a calculated one from the Alexandria database"}, "ground_state": {"method": "r²SCAN+rVV10", "program": "dft", "energy_above_hull_meV_per_atom": 0, "magnetic_order": "antiferromagnetic", "kind_of_order_is_decided_in_this_method": false}, "notes_on_the_results": {"notes": ["In 10²¹ V/m², Vzz comes out as +18.7 (asymmetry 0.03) at U. That isn't given as a value, since the f shell may be partly filled, and this calculation can't be relied on for which of its orbitals are filled.", "By Löwdin's projections, Cu's d orbitals hold 9.76 electrons, and dxy + dx²−y² − (dxz + dyz)/2 − dz² is −0.02, with z along the axis of Vzz. These counts move charge from anions to cations, so they compare only between sites with like neighbours, and to about 0.03 electron. A positive imbalance makes Vzz more positive, but uneven p orbitals, which aren't counted, often outweigh it.", "The remaining notes are on the crystal's structure and ground state.", "The magnetic order is undecided, since the lowest states are too close to rank with confidence.", "The gap depends on the order: in r²SCAN+rVV10 and on the same k-points, another state, with a net moment of 2.0 μB per formula unit, has a gap that is 0.08 eV narrower."]}, "run_times": {"this_property": ["r²SCAN+rVV10 single point with electric field gradients (18 atoms, 100 k-points, spin-polarised): 2.2 min on 16 vCPUs (AMD EPYC).", "r²SCAN+rVV10 single point (18 atoms, 100 k-points, spin-polarised): 1.9 min on 16 vCPUs (AMD EPYC).", "Together these used 65 vCPU-minutes."]}}